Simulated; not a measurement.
{"formula": "YbFe2", "space_group": "P6_3/mmc", "property": "altermagnetism and spin splitting", "method": {"name": "r²SCAN", "program": "dft", "known_error": "Its classing of a given order agreed with a second analysis for all 137 antiferromagnets in our tests, so it is as sure as the calculated order and structure."}, "notes": ["The values leave out spin–orbit coupling.", "The remaining notes are on the crystal's structure and ground state.", "r²SCAN binds trivalent Yb too weakly, by about 0.6 eV for each Yb atom beyond its usual error, and divalent YbCl₂ by 0.4, in our tests against measurement. It also puts Yb's filled 4f levels too high, which narrows the gap of a compound of divalent Yb or closes it. r²SCAN puts the magnetic metals Cr, Fe and Co too low in energy beside many of their compounds, so one that has been made can seem unstable, most of all where that element is among its competing phases.", "r²SCAN can give a metal moments that are too large, or that the real one lacks, and can choose the wrong order."], "caution": "The crystal's structure or ground state is in some doubt; see the notes after the results.", "structure": {"cell": {"a": 5.239, "c": 8.504}, "sites": [["Yb", "4f", "1/3", "2/3", 0.0613], ["Fe", "2a", 0, 0, 0], ["Fe", "6h", 0.8462, 0.6924, 0.25]], "relaxed_in": "r²SCAN", "starting_structure": "a calculated one from the Materials Project"}, "values": {"is_altermagnet": false, "largest_spin_moment_within_a_sphere_μB": 2.76, "best_other_order_less_best_altermagnet_meV_per_magnetic_atom": -128}, "ground_state": {"method": "r²SCAN", "program": "dft", "energy_above_hull_meV_per_atom": 126, "magnetic_order": "antiferromagnetic"}, "notes_on_the_results": {"notes": ["In the calculated order, spins are parallel out to 2.54 Å, and opposed in 2/3 of the Fe2–Fe2 pairs at 2.82 Å. An element's sites are numbered as they come in the structure. The real crystal's pattern can be another.", "It isn't an altermagnet, since a translation takes one spin's atoms to the other's, which makes the two spins' bands the same at every k-point. Of the orders that were searched, the best altermagnet lies 128 meV per Fe higher. That compares the best order of each sort on the structure and k-points of the search's rougher runs, and so leaves out what each gains by relaxing.", "The remaining notes are on the crystal's structure and ground state.", "In its magnetic order, a distortion shifts atoms by up to 0.02 Å, which is averaged out in the structure that is given.", "Spin–orbit coupling takes the ground state's density of states at the Fermi level from 1.09 to 1.71 per eV per atom. So large a change may come from a sharp peak, and is then unreliable."]}}